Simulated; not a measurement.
{"formula": "LiSeF5", "space_group": "Cc", "property": "point defect", "of": {"defect": "Mg on Li's site"}, "method": {"name": "r²SCAN supercell at one k-point, searched from several starting structures in PBEsol, corrected for its size, and set against HSE06's band edges", "program": "VASP 6.6.1, with our DFT code for the band edges and the permittivity, and pydefect 0.10.1 for the correction"}, "notes": ["Charges from +1 to −1 were calculated, in a supercell of 70 atoms whose images lie 9.8 Å apart. There, at one mean-value k-point, away from Γ, VASP relaxed ten defect structures with PBEsol, and then, with r²SCAN, the best at each charge that the defect held. A relaxation stops, often at its first step in the second functional, once it is predicted to gain under 4 meV more in the first or 8 meV in the second, and that gain is counted. One that runs out of steps may have up to 50 meV left. The size correction (after Kumagai and Oba) uses a static permittivity of 3.4 to 6.6 by axis.", "Only the nearest neighbours are listed, so longer bonds may be left out.", "The remaining notes are on the crystal's structure and ground state.", "The gap of a halide in r²SCAN is typically 25 to 35% too narrow, by our tests."], "caution": "Some of these results are doubtful; see the notes after them.", "values": {"stable_charges": null, "transition_levels": null, "formation_energy_with_fermi_level_at_valence_band_top_eV": null, "formation_energy_with_fermi_level_in_mid_gap_eV": null}, "structure": {"cell": {"a": 8.837, "b": 6.774, "c": 7.077, "beta": 112.14}, "sites": [["Li", "4a", 0, 0.156, 0], ["Se", "4a", 0.224, 0.2759, 0.724], ["F", "4a", 0.0928, 0.3332, 0.8723], ["F", "4a", 0.1459, 0.0149, 0.6926], ["F", "4a", 0.3274, 0.4807, 0.3039], ["F", "4a", 0.3883, 0.2027, 0.6329], ["F", "4a", 0.3586, 0.1935, 0.9544]], "relaxed_in": "r²SCAN", "starting_structure": "a calculated one from the Alexandria database"}, "ground_state": {"method": "r²SCAN", "program": "our DFT code", "energy_above_hull_meV_per_atom": 14, "magnetic_order": "none"}, "notes_on_the_results": {"notes": ["The band edges are HSE06's, by our DFT code, 7.2 eV apart. Aligned by the mean electrostatic potential, HSE06's valence-band top lies 0.70 eV below r²SCAN's, and its conduction-band bottom 0.48 eV above r²SCAN's, whose gap is 5.97 eV with the supercell's settings. Unless it is said below, a deep level stays put while those edges move, so its depth changes by that edge's shift.", "The defect's levels aren't settled, since at a charge of −1 the whole cell rearranged. Started from the same rearrangement, the perfect supercell gains nothing that matters in PBEsol, so the rearrangement is the defect's own, and reaches too far for this cell.", "The study goes on without counting those runs of the defect, so none of the numbers below is settled. That leaves no calculated state at a charge of −1, though one there may be stable. It may lie far lower, so any formation energy below may be far too high, and any charge beyond those that were calculated is a guess. As the Fermi level rises through the gap, the defect's charge goes from +1 to 0. (+1/0) lies 4.22 eV above the valence-band top and 2.94 eV below the conduction-band bottom. A missing state could only deepen the donor level.", "At a charge of +1, it has 5 F at 1.90 to 2.14 Å, where Li had 4 F at 1.87 Å, and lies 0.4 Å off the site. At a charge of 0, with one unpaired electron and 64% of the atoms' spin on one Se, it has 5 F at 1.93 to 1.96 Å, where Li had 4 F at 1.87 Å, and lies 0.5 Å off the site, and one F atom has moved 1.1 Å away from the defect's site.", "Formation energy, not settled: 1.65 eV with the Fermi level in mid-gap (−1.93 eV at the valence-band top and 2.29 eV at the conduction-band bottom), under the conditions of growth that favour the defect most, with chemical potentials, counted from the elements at 0 K, of −7.00 eV for Mg and −4.09 eV for Li, in equilibrium with elemental Se, solid LiF from the Materials Project, solid SeF₄ from the Materials Project and solid MgF₂ from the Materials Project. Where the energy is below zero, the defect would form until it had moved the Fermi level. These energies put the crystal 14 meV per atom above its competing phases of other formulas, which is within the functional's error, so it is taken as level with them, which narrows the chemical potentials' range or fixes them.", "At a charge of 0 the defect can capture a hole from the valence-band top, which frees 4.22 eV. Its luminescence isn't settled, since its levels aren't, so these numbers are only for information. The atoms then move, by 9.5 amu^½ Å in mass-weighted distance, and give 2.67 eV to phonons, so the emission peaks at 1.56 eV. Of that relaxation, 0.36 eV is the correction for the cell's size, mostly for the ions' polarisation beyond it. The motion and its forces are only those within the cell. By the forces that set off that motion, the phonons' mean energy is 36 meV, and so the Huang–Rhys factor is 75. That makes the band 0.73 eV wide at half its height in the cold, and 0.94 eV at 300 K. The two states' parabolas cross 0.23 eV up, which is the classical barrier to capture without light. Any error in HSE06's gap passes into these energies.", "At a charge of −1 at least one starting structure didn't settle, or rearranged the whole cell, and is left out.", "These further numbers aren't settled. A state at a charge of −1 isn't counted, since the whole cell rearranged. If it is counted, then by r²SCAN's own states, at +1, 0 and −1, (+1/−1) lies 3.18 eV below the conduction-band bottom.", "The remaining notes are on the crystal's structure and ground state.", "The crystal's relaxation moved far from the starting structure."], "on_the_method": {"known_error": "Twenty donors' levels were 0.15 eV from measured ones on average, but the seven deeper than 0.1 eV were 0.4 off and the worst 1.4; formation energies were 0.5 eV off for Schottky and Frenkel pairs, nearly all in halides, and a like calculation of neutral oxygen vacancies was 0.8 eV off."}}, "run_times": {"this_property": ["Our DFT code, r²SCAN single point (14 atoms, 48 k-points): 17 s on 4 vCPUs (Intel Xeon).", "Our DFT code, HSE06 single point with band energies (14 atoms, 30 k-points, bands at 4 k-points): 98 s on 16 vCPUs (Intel Xeon).", "Our DFT code, r²SCAN single point with band energies (14 atoms, 128 k-points, bands at 4 k-points): 28 s on 4 vCPUs (Intel Xeon).", "Our DFT code, r²SCAN DFPT Γ-point phonons, permittivity and Born charges with their ground state (14 atoms, 48 k-points, further k-points of its own for the field's response): 36 s on 16 vCPUs (Intel Xeon).", "pydefect, finite-size charge corrections, 12 runs: 2 to 3 s each on 4 vCPUs (AMD EPYC), summing to 28 s.", "Its runs, timed or not, include those on the perfect crystal, and any on an element, but not those behind its hull of competing phases."]}}